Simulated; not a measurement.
{"formula": "Au2GeS3", "space_group": "Cmc2_1", "property": "infrared spectrum", "method": {"name": "r²SCAN+rVV10, from the harmonic vibrations at Γ and the Born charges, with the response to a field in r²SCAN", "program": "dft", "known_error": "In our tests of r²SCAN on 200 measured infrared and Raman lines of 41 crystals, half of the frequencies were within 1.6% and nine in ten within 7%, soft ones worst, but no intensity was compared with a measurement."}, "notes": ["By symmetry, the optical modes are 8A2, seen in Raman spectra alone; and 9A1 + 7B1 + 9B2, seen in both Raman and infrared spectra.", "Only a few kinds of bond are examined in naming a mode's motion, so it may also stretch others.", "The lines are at their harmonic, transverse frequencies. Stability away from Γ wasn't calculated. Intensities are areas, averaged over directions and for a mole of the formula as it's written. A relative one has the largest as 100, and is null where symmetry forbids the line. Brackets give the direction of the field that is absorbed. Only the main shares of the kinetic energy are given.", "The values leave out spin–orbit coupling."], "caution": "The crystal's structure or ground state is in some doubt; see the notes after the results.", "values": {"infrared_active_lines": 25, "strongest_line_cm-1": 389, "its_intensity_km_per_mol": 336, "total_intensity_km_per_mol": 950, "highest_polar_longitudinal_frequency_cm-1": 423, "lines": [{"frequency_cm-1": 36, "symmetry": "B1 (∥ a)", "relative_intensity": 0, "raman_active": true, "kinetic_energy": "Au 95%"}, {"frequency_cm-1": 47, "symmetry": "A2", "relative_intensity": null, "raman_active": true, "kinetic_energy": "Au 99%"}, {"frequency_cm-1": 51, "symmetry": "A2", "relative_intensity": null, "raman_active": true, "kinetic_energy": "Au 95%"}, {"frequency_cm-1": 54, "symmetry": "A1 (∥ c)", "relative_intensity": 0, "raman_active": true, "kinetic_energy": "Au 82%"}, {"frequency_cm-1": 55, "symmetry": "B2 (∥ b)", "relative_intensity": 0, "raman_active": true, "kinetic_energy": "Au 99%"}, {"frequency_cm-1": 59, "symmetry": "A1 (∥ c)", "relative_intensity": 0, "raman_active": true, "kinetic_energy": "Au 89%"}, {"frequency_cm-1": 68, "symmetry": "A2", "relative_intensity": null, "raman_active": true, "kinetic_energy": "Au 75%, S 25%"}, {"frequency_cm-1": 69, "symmetry": "B2 (∥ b)", "relative_intensity": 0, "raman_active": true, "kinetic_energy": "Au 86%"}, {"frequency_cm-1": 71, "symmetry": "B1 (∥ a)", "relative_intensity": 0, "raman_active": true, "kinetic_energy": "Au 47%, S 43%"}, {"frequency_cm-1": 78, "symmetry": "B1 (∥ a)", "relative_intensity": 0, "raman_active": true, "kinetic_energy": "Au 63%, S 29%"}, {"frequency_cm-1": 85, "symmetry": "A2", "relative_intensity": null, "raman_active": true, "kinetic_energy": "Ge 49%, S 46%"}, {"frequency_cm-1": 91, "symmetry": "A2", "relative_intensity": null, "raman_active": true, "kinetic_energy": "S 89%"}, {"frequency_cm-1": 99, "symmetry": "A1 (∥ c)", "relative_intensity": 1, "raman_active": true, "kinetic_energy": "Ge 40%, Au 37%, S 23%"}, {"frequency_cm-1": 110, "symmetry": "B1 (∥ a)", "relative_intensity": 4, "raman_active": true, "kinetic_energy": "S 61%, Ge 33%"}, {"frequency_cm-1": 126, "symmetry": "B2 (∥ b)", "relative_intensity": 4, "raman_active": true, "kinetic_energy": "Ge 46%, S 31%, Au 23%"}, {"frequency_cm-1": 158, "symmetry": "A1 (∥ c)", "relative_intensity": 1, "raman_active": true, "kinetic_energy": "Ge 69%, S 30%"}, {"frequency_cm-1": 173, "symmetry": "B2 (∥ b)", "relative_intensity": 5, "raman_active": true, "kinetic_energy": "Ge 77%, S 23%"}, {"frequency_cm-1": 278, "symmetry": "A2", "relative_intensity": null, "raman_active": true, "kinetic_energy": "S 95%", "motion": "stretches Au–S"}, {"frequency_cm-1": 290, "symmetry": "B2 (∥ b)", "relative_intensity": 0, "raman_active": true, "kinetic_energy": "S 98%"}, {"frequency_cm-1": 298, "symmetry": "A1 (∥ c)", "relative_intensity": 9, "raman_active": true, "kinetic_energy": "S 79%, Au 18%", "motion": "stretches Au–S"}, {"frequency_cm-1": 300, "symmetry": "A1 (∥ c)", "relative_intensity": 21, "raman_active": true, "kinetic_energy": "S 83%, Ge 15%"}, {"frequency_cm-1": 303, "symmetry": "B1 (∥ a)", "relative_intensity": 9, "raman_active": true, "kinetic_energy": "S 82%", "motion": "stretches Au–S"}, {"frequency_cm-1": 307, "symmetry": "B1 (∥ a)", "relative_intensity": 3, "raman_active": true, "kinetic_energy": "S 91%", "motion": "stretches Au–S"}, {"frequency_cm-1": 311, "symmetry": "A2", "relative_intensity": null, "raman_active": true, "kinetic_energy": "S 71%, Au 21%", "motion": "stretches Au–S"}, {"frequency_cm-1": 314, "symmetry": "B2 (∥ b)", "relative_intensity": 5, "raman_active": true, "kinetic_energy": "S 83%, Au 15%", "motion": "stretches Au–S"}, {"frequency_cm-1": 321, "symmetry": "A1 (∥ c)", "relative_intensity": 7, "raman_active": true, "kinetic_energy": "S 93%", "motion": "stretches Au–S"}, {"frequency_cm-1": 359, "symmetry": "B2 (∥ b)", "relative_intensity": 13, "raman_active": true, "kinetic_energy": "S 79%, Ge 19%", "motion": "stretches Ge–S"}, {"frequency_cm-1": 369, "symmetry": "B2 (∥ b)", "relative_intensity": 21, "raman_active": true, "kinetic_energy": "S 87%", "motion": "stretches Ge–S and Au–S"}, {"frequency_cm-1": 374, "symmetry": "A1 (∥ c)", "relative_intensity": 49, "raman_active": true, "kinetic_energy": "S 86%", "motion": "stretches Ge–S"}, {"frequency_cm-1": 387, "symmetry": "A2", "relative_intensity": null, "raman_active": true, "kinetic_energy": "S 69%, Ge 30%", "motion": "stretches Ge–S"}, {"frequency_cm-1": 389, "symmetry": "B2 (∥ b)", "relative_intensity": 100, "raman_active": true, "kinetic_energy": "S 73%, Ge 26%", "motion": "stretches Ge–S"}, {"frequency_cm-1": 409, "symmetry": "A1 (∥ c)", "relative_intensity": 9, "raman_active": true, "kinetic_energy": "S 78%, Ge 22%", "motion": "stretches Ge–S"}, {"frequency_cm-1": 417, "symmetry": "B1 (∥ a)", "relative_intensity": 20, "raman_active": true, "kinetic_energy": "S 73%, Ge 27%", "motion": "stretches Ge–S"}]}, "structure": {"cell": {"a": 11.521, "b": 7.906, "c": 6.072}, "sites": [["Au", "8b", 0.138, 0.0065, 0], ["Ge", "4a", 0, 0.3608, 0.334], ["S", "4a", 0, 0.376, 0.707], ["S", "8b", 0.1629, 0.2192, 0.2584]], "relaxed_in": "r²SCAN+rVV10", "starting_structure": "a calculated one from the Alexandria database"}, "ground_state": {"method": "r²SCAN+rVV10", "program": "dft", "energy_above_hull_meV_per_atom": 49, "magnetic_order": "none"}, "notes_on_the_results": {"notes": ["The Born charges, as means over directions and each element's atoms, are 0.33 for Au, 2.94 for Ge and −1.20 for S. A line's dipole needn't follow from the mean Born charges, since their principal values run from 2.11 to 3.88 for Ge and from −3.12 to −0.71 for S.", "The remaining notes are on the crystal's structure and ground state.", "Learned potentials relaxed some other structures of this formula and put them higher, and DFT didn't calculate them, so one may still be lower.", "At its size, the gap in r²SCAN+rVV10 is typically 20 to 40% too narrow, by our tests, and can be under half the real one."]}, "run_times": {"this_property": ["r²SCAN+rVV10 finite-difference Γ-point phonons with their ground state (12 atoms, 105 k-points): 84 s on 16 vCPUs (AMD EPYC).", "r²SCAN DFPT permittivity and Born charges with their ground state (12 atoms, 105 k-points, further k-points of its own for the field's response): 47 s on 16 vCPUs (AMD EPYC).", "Together these used 35 vCPU-minutes."]}}